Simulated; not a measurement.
{"formula": "MgAu4Al2", "space_group": "P6_3/mmc", "property": "orbital make-up of the electronic states", "method": {"name": "r²SCAN, with Löwdin's projections of the states", "program": "our DFT code", "known_error": "In our tests on 61 crystals, our DFT code and VASP agreed within 0.05 eV on a centre and 1 point on a share nine times in ten, but another choice of orbitals often changes a share by 10 to 60% of itself, and typically moves a centre by 0.1 eV, or by 0.3 for an early metal's d and 0.7 for a metal's p."}, "notes": ["Our DFT code projects the states on free atoms' orbitals, made orthogonal by Löwdin's method, and our own script averages over energy, so counts and shares are approximate.", "A shell's centre is the mean energy of the middle 80% of its filled states, over all its element's atoms, and its marks are the means around their 10% and 90% points. Its count includes its share of the bonds, so a formally empty shell has one too.", "Energies are from the Fermi level, and states are counted down to −12 eV, or −17 for Al 3p. A shell may have gaps between its marks, so its centre is a mean and needn't be a level. Weight in a distant band can pull a mark far out, and the centre too.", "Densities of states are of both spins, and are converged to about 5%, except beside narrow peaks and in dips. Those at the Fermi level are averaged over about 0.1 eV, so beside a steep edge they take in its tail.", "These states are calculated without spin–orbit coupling, which would split Au 5d."], "caution": "Some of these results are doubtful; see the notes after them.", "values": {"filled_shells": {"Au 5d": {"electrons_per_atom": 9.7, "centre_eV": -5.51, "lower_mark_eV": -7.0, "upper_mark_eV": -3.8}, "Al 3p": {"electrons_per_atom": 2.6, "centre_eV": -4.57, "lower_mark_eV": -8.5, "upper_mark_eV": -0.9}}, "states_at_the_fermi_level_per_eV_per_atom": 0.2, "mean_states_per_eV_per_atom_in_ranges_from_the_fermi_level": {"−1.5 to 0 eV": 0.26, "−0.3 to 0 eV": 0.19, "0 to 0.3 eV": 0.22, "0 to 1.5 eV": 0.27}, "shares_at_the_fermi_level_percent": {"Al 3p": 30, "Au 5d": 14, "the rest": 56}, "states_at_the_fermi_level_per_eV_per_atom_of_its_element": {"Au 5d": 0.05, "Al 3p": 0.21}}, "structure": {"cell": {"a": 4.516, "c": 13.409}, "sites": [["Mg", "2b", 0, 0, 0.25], ["Au", "2a", 0, 0, 0], ["Au", "2c", "1/3", "2/3", 0.25], ["Au", "4f", "1/3", "2/3", 0.6374], ["Al", "4f", "1/3", "2/3", 0.0591]], "relaxed_in": "r²SCAN", "starting_structure": "a calculated one from the Alexandria database"}, "ground_state": {"method": "r²SCAN", "program": "our DFT code", "energy_above_hull_meV_per_atom": 42, "magnetic_order": "none"}, "notes_on_the_results": {"notes": ["Within 1.5 eV of the Fermi level the density of states, per eV and atom and averaged over about 0.1 eV, is highest (0.37) at −1.10 eV. Within 1.5 eV of the Fermi level it is lowest (0.18) at −0.15 eV.", "The rest of the states lies in shells that aren't named, such as most elements' outer s, or in no orbital, as between the atoms. At the Fermi level it is so large that the named shells are a poor description. Most metals' empty p shells aren't projected on, so their neighbours' counts and shares take in part of that weight."]}, "run_times": {"this_property": ["Our DFT code, r²SCAN single point with density of states (14 atoms, 243 k-points, 1,445-point k-mesh for the density of states): 19 s on 16 vCPUs (AMD EPYC)."]}}